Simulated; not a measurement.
{"formula": "Y6AuSb2", "space_group": "P-62m", "property": "plasma frequency and Fermi velocity", "method": {"name": "r²SCAN+rVV10", "program": "The DFT code and BoltzTraP2 26.3.1", "known_error": "In our tests on 28 metals, its plasma frequencies missed the measured ones by 13% in the median and were mostly too high, most of all in the magnets Fe and FeSn, at 1.7 and 2.6 times the measured."}, "notes": ["BoltzTraP2 interpolated the bands from 90 irreducible k-points. The sums over the Fermi surface are at 300 K, without spin–orbit coupling. The plasma frequency is Drude's, unscreened. All electrons are taken to have one mean free path λ, which isn't calculated. Correlations that make electrons heavier are left out.", "These are the figures of the magnetic order that is given, and can change much with that order.", "The remaining notes are on the crystal's structure and ground state.", "r²SCAN+rVV10 can give a metal moments that are too large, or that the real one lacks, and can choose the wrong order."], "values": {"plasma_frequency_eV": 2.18, "rms_fermi_velocity_1e5_m_per_s": 2.84, "resistivity_times_mean_free_path_1e-16_ohm_m2": 32.4, "lowest_plasma_frequency_eV": 1.36, "highest_plasma_frequency_eV": 3.25, "resistivity_times_mean_free_path_along_best_axis_1e-16_ohm_m2": 15.1, "resistivity_times_mean_free_path_along_worst_axis_1e-16_ohm_m2": 75.7, "spin_polarisation_of_current_percent": 73}, "structure": {"cell": {"a": 8.287, "c": 4.194}, "sites": [["Y", "3f", 0.4066, 0, 0], ["Y", "3g", 0.7531, 0, 0.5], ["Au", "1a", 0, 0, 0], ["Sb", "2d", "1/3", "2/3", 0.5]], "relaxed_in": "r²SCAN+rVV10", "starting_structure": "a calculated one from the Alexandria database"}, "ground_state": {"method": "r²SCAN+rVV10", "program": "dft", "energy_above_hull_meV_per_atom": 7, "magnetic_order": "ferromagnetic"}, "notes_on_the_results": {"notes": ["The plasma frequency is 1.36 eV in the ab plane and 3.25 along c, with a root mean square of 2.18.", "The resistivity times λ is 75.7 × 10⁻¹⁶ Ω m² in the ab plane and 15.1 along c, with a harmonic mean of 32.4.", "The mean plasma frequency is 2.03 eV for the majority spin and 0.81 eV for the minority spin, which add in squares. In these sums the two spins have 0.39 and 0.23 states per eV and atom, with root-mean-square velocities of 3.33 and 1.73 × 10⁵ m/s. With one relaxation time, the current's spin polarisation is 73%, in favour of the majority spin."]}, "run_times": {"this_property": ["r²SCAN+rVV10 single point with band energies, 3 runs (9 atoms, 432 k-points, spin-polarised): from 22 s (bands at 42 k-points) to 51 s (bands at 320 k-points) on 16 vCPUs (AMD EPYC), summing to 1.7 min.", "BoltzTraP2, band interpolation and Boltzmann transport, 2 runs (9 atoms, 14 bands): 3 s (42 irreducible k-points) and 3 s (90 irreducible k-points) on 4 vCPUs (Intel Xeon).", "Together these used 28 vCPU-minutes."]}}